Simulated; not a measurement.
{"formula": "MgWO4", "space_group": "P2/c", "property": "the elastic constants, and the bulk, shear and Young's moduli", "method": {"name": "small strains, starting from the crystal as relaxed in PBE", "program": "our DFT code", "run_in": "PBE", "as_run": ["Our DFT code strained the relaxed crystal, in PBE."], "in_general": "The cell is strained slightly along each independent direction, its atoms are relaxed, and the elastic constants are read from the stresses, in the ground state's own method and magnetic order. The moduli are Hill's means for a dense polycrystal at 0 K. They say how a perfect crystal gives at first, and nothing of when it yields or breaks. Our DFT code, VASP or ABINIT gives the forces and stresses, and our own scripts fit the constants to them. Outside our DFT code they also relax the atoms, and they correct VASP's stress for its cutoff."}, "notes": ["Our DFT code strained the relaxed crystal, in PBE."], "values": {"bulk_modulus_in_GPa": 132, "shear_modulus_in_GPa": 56, "Young's_modulus_in_GPa": 148}, "structure": {"cell": {"a": 4.737, "b": 5.757, "c": 4.97, "beta": 90.65}, "sites": [["Mg", "2e", 0, 0.1727, 0.25], ["W", "2f", 0.5, 0.6814, 0.25], ["O", "4g", 0.2432, 0.1248, 0.6006], ["O", "4g", 0.2853, 0.3923, 0.0628]], "relaxed_in": "PBE", "starting_structure": "a measured one from the Crystallography Open Database"}, "notes_on_the_results": {"notes": ["Elastic constants in GPa (atoms relaxed under strains of about 1%, x along a and y in the plane of a and b): C₁₁ = 209, C₁₂ = 86.7, C₁₃ = 90.9, C₂₂ = 199, C₂₃ = 85.7, C₃₃ = 267, C₄₄ = 65.2, C₅₅ = 80.5, C₆₆ = 32.6, C₁₅ = 10.8, C₂₅ = −1.6, C₃₅ = 20.4, C₄₆ = −20.8.", "A polycrystal, by Hill's mean: bulk modulus 132 GPa, shear modulus 56.4 GPa, Young's modulus 148 GPa, Poisson's ratio 0.31."]}, "run_times": {"this_calculation": ["Our DFT code, PBE relaxation in a fixed cell for the elastic constants, 6 runs (12 atoms, 150 k-points): from 6 s (6 steps) to 44 s (8 steps) on 16 vCPUs, summing to 1.9 min.", "Our DFT code, PBE relaxation in a fixed cell for the elastic constants, 3 runs (12 atoms, 150 k-points): from 25 s (2 steps) to 54 s (6 steps) on 4 vCPUs (AMD EPYC), summing to 2.2 min.", "Together these used 38 vCPU-minutes."]}}